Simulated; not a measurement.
{"formula": "Ca3Ni4Ge4", "space_group": "I-43m", "property": "optical response and colour of a metal", "method": {"name": "r²SCAN", "program": "dft", "known_error": "In our tests on 21 metals, its reflectance near 633 nm missed the measured one by 4 percentage points in the median, but by 19 to 28 in copper, TiN and AuAl₂, and in an earlier test by 38 in VN."}, "notes": ["The spectrum is that of independent particles, without local fields or spin–orbit coupling. The free electrons' damping isn't calculated, but taken as 0.1 eV. The transitions between bands are smeared by 0.1 eV, and their lifetimes, which would smooth peaks and dips, are left out.", "A reflectance is a flat surface's at normal incidence, and the colour is that of its mirror reflection in daylight. They and ε are means over polarisations. The film is free-standing and has that mean ε, and the sunlight is AM1.5G. The sphere is far smaller than the wavelength, and a value for a range is a mean over photon energy.", "The lowest plasmon is taken as the first energy at which ε₁ rises through zero with an ε₂ under 2, or under 5 if that zero is sharp. The strongest peak of energy loss can lie far higher. Over 8 eV ε₁ often grazes zero, so the plasmon can be many eV wide, and another zero could have counted. Its energy hasn't been tested against measurement."], "structure": {"cell": {"a": 7.291}, "sites": [["Ca", "6b", 0, 0.5, 0.5], ["Ni", "8c", 0.13, 0.13, 0.13], ["Ge", "8c", 0.3103, 0.3103, 0.3103]], "relaxed_in": "r²SCAN", "starting_structure": "a calculated one from the Alexandria database"}, "values": {"unscreened_plasma_energy_of_free_electrons_eV": 2.95, "lowest_plasmon_eV": 14.33, "interband_onset_eV": null, "reflectance_percent": {"450 nm": 43, "550 nm": 50, "633 nm": 54, "650 nm": 54}, "permittivity_at_633_nm": {"ε1": -2.0, "ε2": 18}, "interband_ε2": {"0.5 eV": 42, "0.75 eV": 21, "1 eV": 18, "1.25 eV": 19, "1.5 eV": 32, "2 eV": 17, "3 eV": 11, "5 eV": 8.0}, "plasmonic_quality_−ε1/ε2_at_633_nm": 0.11, "colour_CIELAB": {"L*": 76, "a*": 3, "b*": 8, "C*": 8}, "sunlight_absorbed_by_an_opaque_piece_percent": 48, "daylight_through_a_10_nm_film_percent": 32, "absorption_of_a_small_sphere_in_water_um2_per_um3": {"400 to 700 nm": 19, "700 to 1350 nm": 5.3}, "mean_interband_ε2_from_800_to_2500_nm": 23}, "ground_state": {"method": "r²SCAN", "program": "dft", "energy_above_hull_meV_per_atom": 0, "magnetic_order": "none"}, "notes_on_the_results": {"notes": ["The mean ε₁ first rises through zero at 0.85 eV, but with an ε₂ of 20 that is too damped to count as a plasmon. The lowest zero that is sharp, or has little loss, is the plasmon at 14.33 eV.", "Up to 8 eV, the mean ε₂ of the transitions between bands has local peaks of 32 at 1.5 eV and 6.5 at 6.8 eV. It is already over 1 at 0.3 eV, the lowest energy that is looked at, so no onset is given. A clear window, in which it stays under 1 just above the plasmon, is looked for only where the plasmon lies under 5 eV.", "The absorption of a small sphere of it in water has no strong, clear peak between 0.5 and 5 eV, but rises to 60 μm² per μm³ by 5 eV. The sphere's plasmon needs ε₁ near −3.5 and a small ε₂."]}, "run_times": {"this_property": ["r²SCAN single point with independent-particle optics (11 atoms, 7×7×7 k-mesh, 174 bands, k·p interpolation between the k-points): 82 s on 4 vCPUs (AMD EPYC)."]}}